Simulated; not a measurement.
{"formula": "C8H20AgBiI5N", "space_group": "P-1", "property": "refractive index and optical absorption", "method": {"name": "r²SCAN+rVV10 by independent particles, moved to HSE06's gap, without excitons, local fields, phonons or spin–orbit coupling", "program": "dft", "known_error": "In our tests on 54 crystals with direct gaps over 1.2 eV, it missed the refractive index measured below the gap by 3% on average, while Abbe numbers were about a quarter too high, and absorption near the edge was often only half the measured."}, "notes": ["The onsets share the error of HSE06's gap. In our tests on 56 compounds of Tl, Pb or Bi, HSE06 without spin–orbit coupling missed the measured gap by 0.5 eV on average, and was usually too wide.", "Coordinates of k are in the reciprocal axes of the conventional cell.", "The remaining notes are on the crystal's structure and ground state.", "r²SCAN+rVV10 puts Cu's and Ag's filled d levels too high, so such a compound's gap is typically 0.6 to 1.1 eV too narrow, and can close.", "With spin–orbit coupling a gap in r²SCAN+rVV10 is usually too narrow, so it needn't be nearer the real one than the gap without."], "caution": "Some of these results are doubtful; see the notes after them.", "structure": {"cell": {"a": 8.757, "b": 10.457, "c": 11.288, "alpha": 91.37, "beta": 100.07, "gamma": 97.7}, "sites": [["Ag", "2i", 0.1626, 0.0615, 0.0572], ["Bi", "2i", 0.37, 0.8732, 0.8192], ["C", "2i", 0.0282, 0.737, 0.309], ["C", "2i", 0.0998, 0.6275, 0.3718], ["C", "2i", 0.1422, 0.521, 0.1854], ["C", "2i", 0.1566, 0.3477, 0.3923], ["C", "2i", 0.2459, 0.4592, 0.1138], ["C", "2i", 0.2782, 0.4635, 0.3867], ["C", "2i", 0.3577, 0.6728, 0.3028], ["C", "2i", 0.4375, 0.7441, 0.4198], ["N", "2i", 0.2195, 0.5713, 0.3116], ["H", "2i", 0.0083, 0.5472, 0.3763], ["H", "2i", 0.047, 0.2274, 0.6339], ["H", "2i", 0.0457, 0.2935, 0.7778], ["H", "2i", 0.0388, 0.4541, 0.1951], ["H", "2i", 0.056, 0.3717, 0.4284], ["H", "2i", 0.1141, 0.2959, 0.3053], ["H", "2i", 0.1031, 0.6046, 0.1401], ["H", "2i", 0.1147, 0.8187, 0.2972], ["H", "2i", 0.1594, 0.6579, 0.4633], ["H", "2i", 0.1762, 0.4291, 0.0252], ["H", "2i", 0.2117, 0.28, 0.4522], ["H", "2i", 0.2864, 0.373, 0.1537], ["H", "2i", 0.3138, 0.7397, 0.2366], ["H", "2i", 0.3237, 0.5075, 0.4767], ["H", "2i", 0.3469, 0.5257, 0.0987], ["H", "2i", 0.3758, 0.4356, 0.3485], ["H", "2i", 0.3627, 0.8033, 0.4577], ["H", "2i", 0.4398, 0.6216, 0.2649], ["H", "2i", 0.4827, 0.6803, 0.4883], ["H", "2i", 0.4629, 0.1901, 0.5994], ["I", "2i", 0.0943, 0.7989, 0.9662], ["I", "2i", 0.1616, 0.9453, 0.6103], ["I", "2i", 0.3186, 0.5907, 0.7462], ["I", "2i", 0.3419, 0.0684, 0.2922], ["I", "2i", 0.3941, 0.1716, 0.9208]], "relaxed_in": "r²SCAN+rVV10", "starting_structure": "a measured one from the Crystallography Open Database"}, "values": {"refractive_index_at_long_wavelengths": 2.04, "electronic_permittivity": 4.16, "refractive_index_at_589_nm": 2.16, "refractive_index_at_589_nm_by_polarisation": {"at 22° from b": 2.13, "at 23° from c": 2.15, "at 31° from a": 2.19}, "birefringence_at_long_wavelengths": 0.037, "birefringence_at_589_nm": 0.057, "abbe_number": 11, "onset_of_direct_absorption_at_1_per_μm_eV": 3.54, "onset_above_band_gap_eV": 0.05, "onset_of_direct_absorption_at_10_per_μm_eV": 3.63, "direct_absorption_at_589_nm_per_μm": 0, "efficiency_of_an_ideal_solar_cell_0.5_μm_thick_by_direct_absorption_percent": 1.1}, "ground_state": {"method": "r²SCAN+rVV10", "program": "dft", "energy_above_hull_meV_per_atom": 53, "magnetic_order": "none"}, "notes_on_the_results": {"notes": ["Every transition is moved up by 0.54 eV, which makes the least direct gap 3.52 eV, as in HSE06. The band gap in HSE06 is 3.49 eV, and without phonons nothing is absorbed between the two.", "The transition across r²SCAN+rVV10's least direct gap, at a point near k = (0.03, −0.34, 0), is weak: its Kane energy 2|p|²/m is 0.05 eV, as a mean over polarisations. The first transition at that point whose mean Kane energy is 1 eV or more lies 0.50 eV higher.", "The polarisations' onsets lie close together: their spread, from where one reaches 1 per μm to where all do, is 0.08 eV.", "Up to 11 eV, the mean ε₂, smoothed by 0.1 eV, has peaks of 6.0 at 4.0 eV, 6.0 at 4.6 eV and 3.8 at 7.7 eV.", "Local fields would lower the index and the absorption most for light polarised perpendicular to its chains. If p, d or f levels of Bi and I form a band edge, spin–orbit coupling mixes them, which can brighten a weak or forbidden transition, though not one that parity forbids.", "Spin–orbit coupling, which is left out, narrows the least direct gap by 1.11 eV, and may move the onsets by as much. The Abbe number would be lower, with the edge so near to blue light. A solar cell's efficiency could be far from this one.", "The remaining notes are on the crystal's structure and ground state.", "The ground state's band edges weren't searched for again with spin–orbit coupling, so its gap with that may be too wide."]}, "run_times": {"this_property": ["HSE06 single point with band energies (72 atoms, 6 k-points, bands at 8 k-points): 65 s on 32 vCPUs (AMD EPYC).", "r²SCAN+rVV10 single point with independent-particle optics (72 atoms, 24 k-points, 390 bands, k·p interpolation between the k-points): 2.0 min on 16 vCPUs (AMD EPYC).", "r²SCAN+rVV10 single point with independent-particle optics (72 atoms, 24 k-points, 1 k-point for the optics, 112 empty bands): 66 s on 16 vCPUs (AMD EPYC).", "Together these used 85 vCPU-minutes."]}}